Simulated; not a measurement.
{"formula": "Cu2GaAlO4", "space_group": "P-3m1", "property": "quasiparticle band gap", "method": {"name": "G₀W₀ from r²SCAN with the DFT code's correction for the incomplete basis, without phonons or spin–orbit coupling, but for the values that name the coupling", "program": "The DFT code, with the basis correction from", "known_error": "In our tests on 40 compounds of Cu, G₀W₀ from r²SCAN with the basis correction and the self-energy's diagonal alone missed 26 measured band gaps by 0.3 eV on average (by 14% in the median) and by 0.8 at worst, and was too wide in 6 and too narrow in 20. It lay from 0.19 eV below to 0.78 eV above the 14 measured optical gaps, which excitons can lower, and differed from them by 7% in the median. Spin–orbit coupling was included in those tests."}, "notes": ["For the gap with spin–orbit coupling, each band edge is moved as the coupling moves it in r²SCAN.", "Excitons absorb light below this gap: by some tens of meV in a covalent semiconductor, by up to several tenths of an eV in an oxide, and by 1 to 4 eV where molecular ions or separate groups, such as NO₂⁻ or VO₄³⁻, hold them.", "The remaining notes are on the crystal's structure and ground state.", "r²SCAN binds monovalent Cu in oxides too weakly against divalent Cu and the metal, by about 0.1 eV for each Cu atom in our test against measurement. So it makes Cu₂O unstable against CuO and Cu, though the real one is stable."], "caution": "Some of these results are doubtful; see the notes after them.", "values": {"band_gap_eV": 2.91, "gap_type": "indirect", "valence_top_at": null, "conduction_bottom_at": "Γ", "least_direct_gap_eV": 3.85, "least_direct_gap_at": "M", "numerical_error_eV": 0.25, "quasiparticle_weight_at_valence_top": 0.69, "quasiparticle_weight_at_conduction_bottom": 0.76, "gap_between_the_same_states_in_r²SCAN_eV": null, "gap_between_the_same_states_with_bare_exchange_eV": null, "band_gap_with_spin_orbit_eV": 2.9, "least_direct_gap_with_spin_orbit_eV": 3.84}, "measured": ["Measured on CuAl0.5Ga0.5O2 (alloy, R-3m): band gap 2.84 eV (optical absorption)."], "structure": {"cell": {"a": 2.905, "c": 11.375}, "sites": [["Cu", "2d", "1/3", "2/3", 0.2534], ["Ga", "1a", 0, 0, 0], ["Al", "1b", 0, 0, 0.5], ["O", "2d", "1/3", "2/3", 0.0905], ["O", "2d", "1/3", "2/3", 0.4167]], "relaxed_in": "r²SCAN", "starting_structure": "a calculated one from the Open Quantum Materials Database"}, "ground_state": {"method": "r²SCAN", "program": "dft", "energy_above_hull_meV_per_atom": 10, "band_gap_eV": 1.72, "magnetic_order": "none"}, "notes_on_the_results": {"notes": ["In r²SCAN the valence-band top is at H, where G₀W₀'s band is too near its own top to tell which is higher.", "On 98 k-points, with the screening and the empty bands cut off at 100 eV, G₀W₀'s gap is an unconverged 2.76 eV between the final edge states. Extrapolating the mesh, from 54 and 98 points, changes that by +0.01 eV. The DFT code's own correction for the incomplete basis, taken from two further runs on that finer mesh, one without it and one with it and with the program's own choice of bands and screening cutoff, changes it by +0.14 eV. An edge lies between the mesh's points, where the correction is interpolated. The numerical error is about ±0.25 eV, mostly from the basis. The basis's share of that error isn't measured for this crystal, but is taken as 40% of the correction, and at least 0.25 eV.", "The compact d levels of Cu converge very slowly with the basis in GW, so where they form a band edge, the gap rests on the DFT code's correction for that basis, and may be off by a few tenths of an eV.", "Spin–orbit coupling changes r²SCAN's gap by under 0.02 eV.", "As is usual, this G₀W₀ takes only the self-energy's diagonal, and linearises the quasiparticle equation. The weights Z are from the runs without the basis correction.", "The DFT code gives the quasiparticle levels and their correction for the basis, and our own scripts extrapolate them in k-points and interpolate them onto a denser mesh of k-points."]}, "run_times": {"this_property": ["G₀W₀@r²SCAN quasiparticle energies with their ground state, 2 runs (8 atoms, 228 bands, 100 eV screening cutoff): 16 s (54 k-points) and 21 s (98 k-points) on 4 vCPUs (AMD EPYC).", "r²SCAN single point with band energies (8 atoms, 128 k-points, bands at 24 k-points): 8 s on 4 vCPUs (AMD EPYC).", "G₀W₀@r²SCAN quasiparticle energies without the basis correction, with their ground state (8 atoms, 98 k-points, 228 bands, 100 eV screening cutoff): 39 s on 4 vCPUs (Intel Xeon).", "G₀W₀@r²SCAN quasiparticle energies with the basis correction, with their ground state (8 atoms, 98 k-points, 169 bands, 100 eV screening cutoff): 33 s on 4 vCPUs (Intel Xeon).", "r²SCAN+SOC single point with band energies (8 atoms, 128 k-points, with a search for the band edges over many further k-points): 9 s on 16 vCPUs (AMD EPYC).", "Together these used 10 vCPU-minutes."]}}